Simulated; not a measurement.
{"formula": "La2Pt4Zn3Ge", "space_group": "P-4m2", "property": "orbital make-up of the electronic states", "method": {"name": "r²SCAN, with Löwdin's projections of the states", "program": "our DFT code", "known_error": "In our tests on 61 crystals, our DFT code and VASP agreed within 0.05 eV on a centre and 1 point on a share nine times in ten, but another choice of orbitals often changes a share by 10 to 60% of itself, and typically moves a centre by 0.1 eV, or by 0.3 for an early metal's d and 0.7 for a metal's p."}, "notes": ["Our DFT code projects the states on free atoms' orbitals, made orthogonal by Löwdin's method, and our own script averages over energy, so counts and shares are approximate.", "A shell's centre is the mean energy of the middle 80% of its filled states, over all its element's atoms, and its marks are the means around their 10% and 90% points. Its count includes its share of the bonds, so a formally empty shell has one too.", "In our tests against measurement (in arXiv:1505.05245 and arXiv:2007.11150), r²SCAN put the d states of Zn and Cd 1.6 to 3.2 eV too high.", "Energies are from the Fermi level, and states are counted down to −12 eV, or −17 for La 5d, Zn 3d, Ge 4s and Ge 4p. A shell may have gaps between its marks, so its centre is a mean and needn't be a level. Weight in a distant band can pull a mark far out, and the centre too.", "Densities of states are of both spins, and are converged to about 5%, except beside narrow peaks and in dips. Those at the Fermi level are averaged over about 0.1 eV, so beside a steep edge they take in its tail.", "The rest of the states lies in shells that aren't named, such as most elements' outer s, or in no orbital, as between the atoms. Most metals' empty p shells aren't projected on, so their neighbours' counts and shares take in part of that weight.", "The d shell of La is wide enough to take in part of the neighbours' states, so its weight in the filled states and at the Fermi level can be too high.", "The f shell of La is empty in the free atom, so its count is mixed in from other states, and its weight in the filled states and at the Fermi level depends much on the projection.", "These states are calculated without spin–orbit coupling, which would split Pt 5d."], "values": {"filled_shells": {"La 5d": {"electrons_per_atom": 2.2, "centre_eV": -2.89, "lower_mark_eV": -6.6, "upper_mark_eV": -0.3}, "La 4f": {"electrons_per_atom": 0.2, "centre_eV": -2.17, "lower_mark_eV": -5.0, "upper_mark_eV": -0.2}, "Pt 5d": {"electrons_per_atom": 9.2, "centre_eV": -3.37, "lower_mark_eV": -5.4, "upper_mark_eV": -2.0}, "Zn 3d": {"electrons_per_atom": 10.0, "centre_eV": -7.34, "lower_mark_eV": -7.6, "upper_mark_eV": -6.5}, "Ge 4s": {"electrons_per_atom": 1.5, "centre_eV": -8.98, "lower_mark_eV": -10.3, "upper_mark_eV": -2.7}, "Ge 4p": {"electrons_per_atom": 3.0, "centre_eV": -3.41, "lower_mark_eV": -6.5, "upper_mark_eV": -0.4}}, "states_at_the_fermi_level_per_eV_per_atom": 0.48, "mean_states_per_eV_per_atom_in_ranges_from_the_fermi_level": {"−1.5 to 0 eV": 0.4, "−0.3 to 0 eV": 0.48, "0 to 0.3 eV": 0.46, "0 to 1.5 eV": 0.53}, "shares_at_the_fermi_level_percent": {"La 5d": 33, "Pt 5d": 22, "Ge 4p": 11, "La 4f": 4, "Zn 3d": 1, "the rest": 29}, "states_at_the_fermi_level_per_eV_per_atom_of_its_element": {"La 5d": 0.8, "La 4f": 0.087, "Pt 5d": 0.27, "Zn 3d": 0.01, "Ge 4s": 0.012, "Ge 4p": 0.53}}, "structure": {"cell": {"a": 4.48, "c": 9.687}, "sites": [["La", "2g", 0, 0.5, 0.2406], ["Pt", "1a", 0, 0, 0], ["Pt", "1b", 0.5, 0.5, 0], ["Pt", "2g", 0, 0.5, 0.6191], ["Zn", "1c", 0.5, 0.5, 0.5], ["Zn", "2g", 0, 0.5, 0.8757], ["Ge", "1d", 0, 0, 0.5]], "relaxed_in": "r²SCAN", "starting_structure": "a calculated one from the Alexandria database"}, "ground_state": {"method": "r²SCAN", "program": "our DFT code", "energy_above_hull_meV_per_atom": 40, "magnetic_order": "none"}, "notes_on_the_results": {"notes": ["Within 1.5 eV of the Fermi level the density of states, per eV and atom and averaged over about 0.1 eV, is highest (0.72) at +0.80 eV. Within 1.5 eV of the Fermi level it is lowest (0.24) at −0.80 eV."]}, "run_times": {"this_property": ["Our DFT code, r²SCAN single point with density of states (10 atoms, 256 k-points, 1,575-point k-mesh for the density of states): 31 s on 16 vCPUs (AMD EPYC)."]}}